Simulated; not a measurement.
{"defect": "La in place of Zr", "place": "2.7 Å from the electrode's outer plane at interface 1", "stack": "monoclinic ZrO₂(010) between TiN(001) electrodes", "series": ["La in place of the oxide's cation, in a stack of monoclinic ZrO₂(010) between TiN(001) electrodes, by its depth", "Impurities in place of the oxide's cation at interface 1, in a stack of monoclinic ZrO₂(010) between TiN(001) electrodes, by the element", "La in place of the oxide's cation at the interface, for monoclinic ZrO₂ between electrodes, by the electrode"], "model": "The clean cell has 288 atoms and an area of 108 Å², with sides of 10.7 and 10.8 Å. It repeats the electrode and the oxide with no vacuum, so it's a shorted capacitor with two interfaces, whose outer planes of metal are 21.6 Å apart. The electrode is 5 atomic planes of rock-salt TiN(001). It's strained by +3.3% and −2.3% in the plane, to fit the oxide, which has r²SCAN's lattice. The oxide has its exact formula, with no further oxygen for the electrode. From interface 1 to 2, its planes of 8 cations have 12, 12, 16, 16, 16, 16, 13 and 11 O atoms before, between and after them. The electrode has drawn O outwards, so that the oxide's outer layers are rebuilt and have O vacancies of their own. The learned potential PET-MAD annealed its faces from 2200 K, with springs that kept the electrode whole and the layers from mixing. r²SCAN took the lowest of 3 such stacks, tried 14 local disturbances on it (none of the last round lowered it by over 0.06 eV), and relaxed its atoms and period. It is one model, and a real interface has many structures. This stack's scavenging energies on an inner site of N are for the electrode's middle plane. ", "method": "Plane-wave PAW DFT, with waves that fade out about a cutoff of 510 eV and end at 561, a shifted 2×2×1 k-mesh and 0.2 eV of Gaussian smearing, extrapolated to none. The meta-GGA r²SCAN relaxed all the atoms. The screened hybrid HSE06, the meta-GGA LAK and the GGA PBEsol are single points on its structures. Each functional's last run had a search for lower electronic states, and a free spin unless a note says otherwise. A hybrid gives the oxide the widest gap of these, and is the least suited to the metal. The learned potential PET-MAD relaxed 11 starts at this site. r²SCAN relaxed 2 of the resulting forms. Before r²SCAN's lowest form was chosen, another learned potential relaxed 64 distortions of the best so far, which gave no new form to try. The lattice is the clean stack's. Every formation energy includes r²SCAN's step to a 4×4×1 mesh, which is +0.03 eV. The oxide's band edges are its bulk's in the same functional, lined up by the potential at its inner atoms. The cell is neutral, so any charge on the defect comes from the electrodes, whose Fermi level sets it. Every value is for this cell's 9.2 × 10¹³ defects per cm², with no correction to a lone defect. Inside the oxide that density favours smaller charges, lowers a positive defect's levels and raises a negative one's. No value has vibrations or temperature.", "known_errors": "Against 10 measured barriers for electrons, in stacks with stoichiometric interfaces, HSE06 was 1.34 eV off on average (42% of their size), mostly too low. That failed our check, as it did no better between like cases than predicting no change. Against 8 measured barriers for electrons, in stacks with oxidised interfaces, HSE06 was 0.80 eV off on average (25% of their size), mostly too low. That failed our check, as it did no better between like cases than predicting no change. A defect's shift of the barrier had the measured sign in 9 of 9 cases in HSE06, as a median over sites, though 7 of those medians were under 0.1 eV. No formation energy or size of a shift was checked. Where this model's barriers differ from a real gate's, a defect inside the oxide can take another charge there, and its energy differs by about its charge times that. In r²SCAN, doubling the cell's area (at one k-point) lowered the formation energies of charged defects inside the oxide by 0.07 to 0.21 eV in HfO₂ (four cases, averaging 3.5% of their mean size) and by 0.4 to 0.5 eV in SiO₂ (three, 23%). It moved two in amorphous Al₂O₃ by −0.1 and +0.7 eV, the second of which had rebuilt the small cell's glass, and two at an interface by up to 0.06 eV. A harder search, from other random starts, agreed within 0.02 eV in 22 of 23 sampled cases, and lowered one O vacancy in a glass by 1.4 eV (23%). Both used only PET-MAD. Further starts from another learned potential lowered 5 of 50 cases by over 0.1 eV, by a median of 0.4 eV (19%) and up to 4.8, and the method says whether this case had those. No search annealed, so a lower form can still be missed, above all in a glass.", "notes": ["In PBEsol the oxide's inner atoms hold a little charge at the Fermi level, in the tails of the electrode's states or in states of their own."], "conventions": "A formation energy exchanges atoms with double hcp La and hcp Zr. A solid element has its r²SCAN structure and no spin, and a hybrid's energy for a metal is a doubtful zero. Edges and peaks count from the Fermi level, and the near atoms' places from the defect, with z rising through the oxide from interface 1 to 2. The barrier runs from the Fermi level to the oxide's conduction edge. The bands' shift fades towards a far electrode because the two are shorted. The barrier's shift follows that of the bands back to the nearer interface, and a positive one raises the electrode's effective work function. A peak is one in the density of Kohn–Sham states on the oxide's atoms near the defect, between −5 and +2.8 eV, and isn't a charge transition level. An orbital of both spins that lay wholly on those atoms would count as two states.", "the_site_in_the_clean_stack_in_r²SCAN": [{"atom": "Zr132", "bonds_angstrom": ["O 2.06", "O 2.07", "O 2.10", "O 2.21", "O 2.24", "O 2.27", "N 2.49"], "bader_charge": 2.68}], "formation_energy_eV": {"HSE06": -0.43, "LAK": 0.08, "r²SCAN": -0.19, "PBEsol": -0.36}, "electron_barrier_of_the_clean_interface_eV": {"HSE06": 0.57, "LAK": 0.39, "r²SCAN": 0.38, "PBEsol": 0.32}, "shift_of_that_barrier_eV": {"HSE06": 0.01, "LAK": 0.02, "r²SCAN": 0.02, "PBEsol": 0.02}, "agreement_of_the_functionals": {"formation_energy": "opposite signs, with a spread of 0.51 eV, or 192% of its mean size", "shift_of_the_barrier": "within 0.02 eV of zero in all, with a spread of 0.01 eV"}, "relaxed_structure": {"r²SCAN": {"bonds_angstrom": {"La289": {"O121": 2.25, "O128": 2.29, "O122": 2.34, "O148": 2.44, "O152": 2.44, "O138": 2.5, "N97": 2.69}}, "largest_move_of_a_host_atom_angstrom": {"within 5 Å": 0.41, "beyond": 0.15}, "near_atoms_angstrom": {"La289": [0.0, 0.0, 0.0], "O121": [2.1, -0.33, -0.73], "O128": [-0.29, -2.13, -0.78], "O122": [-2.12, 0.68, -0.74], "O148": [0.08, 1.63, 1.81], "O152": [-1.23, -0.93, 1.89], "O138": [0.11, 2.39, -0.72], "N97": [-0.03, 0.14, -2.68], "Ti104": [-0.35, -1.97, -2.75], "Ti103": [1.98, -0.26, -2.76], "Zr134": [-1.1, 3.22, 0.56], "Zr160": [-1.14, 0.66, 3.19], "Ti115": [-2.05, 0.58, -2.75], "Ti114": [0.27, 2.3, -2.66], "O144": [-2.51, 2.02, 1.56], "N98": [-2.41, -1.54, -2.77], "O140": [1.63, -3.18, 1.78]}}}, "electrons": {"HSE06": {"oxide_edges_nearest_the_defect_in_the_clean_stack_eV": {"valence": -4.64, "conduction": 0.56}, "those_edges_as_the_layer_of_defects_shifts_them_eV": {"valence": -4.63, "conduction": 0.57}, "peaks_that_it_adds_in_that_gap": "none found", "bader_electrons_gained_by_the_electrode": -0.45, "bader_charges": {"La289": 2.21, "O121": -1.31, "O128": -1.31, "O122": -1.32, "O148": -1.38, "O152": -1.34, "O138": -1.28}, "their_changes_from_the_clean_stack": {"O121": 0.02, "O128": 0.02, "O122": 0.03, "O148": 0.0, "O152": 0.01, "O138": 0.02}, "spin_on_the_near_atoms_muB": 0.01, "shift_of_the_oxide's_bands_eV_by_distance_from_that_interface": {"5 Å": 0.01, "8 Å": 0.01, "11 Å": 0.01, "14 Å": 0.01, "17 Å": 0.01}}, "LAK": {"oxide_edges_nearest_the_defect_in_the_clean_stack_eV": {"valence": -3.9, "conduction": 0.39}, "those_edges_as_the_layer_of_defects_shifts_them_eV": {"valence": -3.89, "conduction": 0.39}, "peaks_that_it_adds_in_that_gap": "none found", "bader_electrons_gained_by_the_electrode": -0.46, "bader_charges": {"La289": 2.19, "O121": -1.3, "O128": -1.3, "O122": -1.31, "O148": -1.37, "O152": -1.33, "O138": -1.27}, "their_changes_from_the_clean_stack": {"O121": 0.02, "O128": 0.02, "O122": 0.03, "O148": 0.0, "O152": 0.01, "O138": 0.02}, "spin_on_the_near_atoms_muB": 0.0, "shift_of_the_oxide's_bands_eV_by_distance_from_that_interface": {"5 Å": 0.01, "8 Å": 0.01, "11 Å": 0.01, "14 Å": 0.01, "17 Å": 0.01}}, "r²SCAN": {"oxide_edges_nearest_the_defect_in_the_clean_stack_eV": {"valence": -3.78, "conduction": 0.38}, "those_edges_as_the_layer_of_defects_shifts_them_eV": {"valence": -3.77, "conduction": 0.39}, "peaks_that_it_adds_in_that_gap": "none found", "bader_electrons_gained_by_the_electrode": -0.43, "bader_charges": {"La289": 2.17, "O121": -1.29, "O128": -1.28, "O122": -1.29, "O148": -1.35, "O152": -1.31, "O138": -1.25}, "their_changes_from_the_clean_stack": {"O121": 0.02, "O128": 0.02, "O122": 0.03, "O148": 0.0, "O152": 0.01, "O138": 0.02}, "spin_on_the_near_atoms_muB": 0.0, "shift_of_the_oxide's_bands_eV_by_distance_from_that_interface": {"5 Å": 0.01, "8 Å": 0.01, "11 Å": 0.01, "14 Å": 0.01, "17 Å": 0.01}}, "PBEsol": {"oxide_edges_nearest_the_defect_in_the_clean_stack_eV": {"valence": -3.28, "conduction": 0.32}, "those_edges_as_the_layer_of_defects_shifts_them_eV": {"valence": -3.26, "conduction": 0.33}, "peaks_that_it_adds_in_that_gap": [{"eV": -3.18, "state": "filled", "states_on_the_near_atoms": 0.8, "mostly_on": ["O138", "O122", "O128", "O121"]}], "bader_electrons_gained_by_the_electrode": -0.42, "bader_charges": {"La289": 2.09, "O121": -1.23, "O128": -1.22, "O122": -1.24, "O148": -1.3, "O152": -1.26, "O138": -1.19}, "their_changes_from_the_clean_stack": {"O121": 0.02, "O128": 0.02, "O122": 0.03, "O148": -0.01, "O152": 0.01, "O138": 0.02}, "spin_on_the_near_atoms_muB": 0.0, "shift_of_the_oxide's_bands_eV_by_distance_from_that_interface": {"5 Å": 0.01, "8 Å": 0.01, "11 Å": 0.01, "14 Å": 0.01, "17 Å": 0.01}}}, "run_times": ["search of the defect's forms with the learned potential PET-MAD (288 atoms): 244 s on 16 vCPUs (AMD EPYC).", "relaxation with r²SCAN (288 atoms): 156 s on 16 vCPUs (AMD EPYC).", "single point with r²SCAN, 5 runs (288 atoms): 542 to 1,803 s each on 32 vCPUs (AMD EPYC, AMD EPYC 9755, Intel Xeon).", "relaxation with r²SCAN, 3 runs (288 atoms): 339 to 700 s each on 32 vCPUs (AMD EPYC, AMD EPYC 9755).", "relaxations with a learned potential, and not DFT (288 atoms): 15 s on one shared H100.", "single point with HSE06 (288 atoms): 288 s on one H200.", "run in the DFT code that needed a larger machine (288 atoms): 3,111 s on 60 vCPUs (AMD EPYC).", "single point with HSE06 (288 atoms): 284 s on one H100.", "single point with LAK, 2 runs (288 atoms): 827 to 1,571 s each on 32 vCPUs (AMD EPYC, AMD EPYC 9755).", "single point with PBEsol, 2 runs (288 atoms): 513 to 1,550 s each on 32 vCPUs (AMD EPYC, AMD EPYC 9755)."]}